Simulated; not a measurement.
{"formula": "Tb3ONSe2", "space_group": "C2/m", "property": "point defect", "of": {"defect": "Se vacancy", "site": ["Se", "4i", 0.3702, 0, 0.5289]}, "method": {"name": "DD-RSH-CAM supercell at one k-point, with the atoms held where r²SCAN left them after a search in PBEsol, and corrected for its size", "program": "VASP 6.6.1, with our DFT code for the band gap and the permittivities, and pydefect 0.10.1 for the correction", "known_error": "Seven anion vacancies' levels were 0.2 eV from measured ones on average."}, "notes": ["Only the nearest neighbours are listed, so longer bonds may be left out.", "In our tests on nine oxides of Zn, Cd or main-group metals, DD-RSH-CAM's gap was always wider than the measured one, by 0.7 eV on average. So this gap may be too wide, and levels may lie nearer one edge or both than is given.", "The remaining notes are on the crystal's structure and ground state.", "Tb is calculated as trivalent, with its 4f electrons held in the core, so their moment and levels are left out. Its PAW file is pslibrary's, regenerated with an added f projector that was set by agreement with VASP.", "Tb's filled 4f level can really lie above the anions' bands, and narrow the gap greatly.", "The gap in r²SCAN is usually too narrow, unless a real 4f level lies inside it."], "caution": "Some of these results are doubtful; see the notes after them.", "values": {"host_band_gap_eV": 3.29, "stable_charges": [2, 1, 0], "further_charges_may_be_stable": true, "transition_levels": [{"charges": "+2/+1", "above_valence_band_eV": 2.01, "below_conduction_band_eV": 1.27}, {"charges": "+1/0", "above_valence_band_eV": 2.68, "below_conduction_band_eV": 0.6}]}, "structure": {"cell": {"a": 15.548, "b": 3.914, "c": 9.753, "beta": 98.17}, "sites": [["Tb", "4i", 0.0476, 0, 0.2586], ["Tb", "4i", 0.1943, 0, 0.675], ["Tb", "4i", 0.3926, 0, 0.0555], ["O", "4i", 0.4627, 0, 0.8623], ["N", "4i", 0.0952, 0, 0.811], ["Se", "4i", 0.2141, 0, 0.1497], ["Se", "4i", 0.3702, 0, 0.5289]], "relaxed_in": "r²SCAN", "starting_structure": "a calculated one from the Materials Project"}, "ground_state": {"method": "r²SCAN", "program": "our DFT code", "energy_above_hull_meV_per_atom": 2, "magnetic_order_without_4f_moments": "none"}, "notes_on_the_results": {"notes": ["Charges from +2 to 0 were calculated, in a supercell of 56 atoms whose images lie 9.7 Å apart. There, at one mean-value k-point, away from Γ, VASP relaxed eight defect structures with PBEsol, and then, with r²SCAN, the best at each charge that the defect held. A relaxation stops, often at its first step in the second functional, once it is predicted to gain under 4 meV more in the first or 8 meV in the second, and that gain is counted. One that runs out of steps may have up to 50 meV left. The size correction (after Kumagai and Oba) uses a static permittivity of 13.0 to 16.6 by axis. Of two sites it is on the one that is lowest at a charge of +2, by 0.08 eV in PBEsol. Its other charges were started only there, and on another site its levels may differ.", "VASP then ran DD-RSH-CAM on three of the defect's structures and on the perfect cell, with the atoms held. Those are the states that were stable in r²SCAN or might become so, and the hybrid hasn't tested any other charge. The valence-band top is the perfect cell's highest level, moved by r²SCAN's step from its k-point to the true top, and the gap of 3.3 eV is DD-RSH-CAM's by our DFT code. The 4f electrons of Tb are held in the core, so any band edge, level or trapping that they would bring is left out. DD-RSH-CAM's share of exact exchange falls from 100% at short range to 16% at long range, which is the inverse of the crystal's electronic permittivity, and is half way between at 0.4 Å.", "As the Fermi level rises through the gap, the defect's charge goes from +2 to +1, then 0. (+2/+1) lies 2.01 eV above the valence-band top and 1.27 eV below the conduction-band bottom. (+1/0) lies 2.68 eV above the valence-band top and 0.60 eV below the conduction-band bottom. No negative state was found to be stable in the gap.", "Counting from the valence-band top, the study from r²SCAN's energies, in HSE06's gap of 2.9 eV, has (+2/+1) at 1.58 eV; (+1/0) at 2.33 eV. That puts (+2/+1) 1.35 eV and (+1/0) 0.61 eV below HSE06's conduction-band bottom.", "At a charge of +2, one Se atom nearby moves 1.2 Å, to lie between two empty sites, and then has 6 Tb at 3.10 to 3.53 Å, 1 O at 3.55 Å and 2 N at 3.61 Å. At a charge of +1, with one unpaired electron and 54% of the atoms' spin on two Tb, its 5 nearest Tb (at first 2.87 to 3.26 Å away) move about 0.05 Å outwards, and its nearest O (at first 3.36 Å away) moves about 0.1 Å inwards. At a charge of 0, its 5 nearest Tb (at first 2.87 to 3.26 Å away) move by under 0.05 Å on average, and its nearest O (at first 3.36 Å away) moves about 0.05 Å inwards.", "No run was made at a negative charge, since the search stops where PBEsol shows no level of the defect's own for more electrons, so such a state isn't ruled out."]}, "run_times": {"this_property": ["Our DFT code, r²SCAN DFPT permittivity and Born charges with their ground state (14 atoms, 60 k-points, 768-point k-mesh for the field's response in a reduced basis): 12 min on 16 vCPUs (AMD EPYC).", "Our DFT code, RPA@r²SCAN dielectric matrix at one q-point with its ground state (14 atoms, 3 k-points, 1,225 empty bands, 150 eV screening cutoff): 38 s on 16 vCPUs (Intel Xeon).", "Our DFT code, DD-RSH-CAM single point (14 atoms, 36 k-points): 2.4 min on 16 vCPUs (Intel Xeon).", "Our DFT code, DD-RSH-CAM's screened stand-in single point with band energies (14 atoms, 36 k-points, bands at 2 k-points): 3.1 min on 16 vCPUs (Intel Xeon).", "Our DFT code, r²SCAN single point (14 atoms, 36 k-points): 11 s on 4 vCPUs (AMD EPYC).", "Our DFT code, HSE06 single point with band energies (14 atoms, 36 k-points, bands at 2 k-points): 2.6 min on 16 vCPUs (AMD EPYC).", "Our DFT code, r²SCAN single point with band energies (14 atoms, 81 k-points, bands at 4 k-points): 24 s on 4 vCPUs (AMD EPYC).", "Our DFT code, r²SCAN DFPT Γ-point phonons, permittivity and Born charges with their ground state (14 atoms, 60 k-points, 768-point k-mesh for the field's response in a reduced basis): 24 min on 16 vCPUs (AMD EPYC).", "pydefect, finite-size charge corrections, 9 runs: 2 to 3 s each on 4 vCPUs, summing to 21 s.", "Its runs, timed or not, include those on the perfect crystal, and the semilocal search for the defect's structures."]}}